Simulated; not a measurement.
{"formula": "Ba2PO3N", "space_group": "Pnma", "property": "shifts of the vibrations at Γ with pressure", "method": {"name": "harmonic modes at Γ, from force constants by perturbation theory in r²SCAN, in cells with 2% less and more volume, with the shape and atoms relaxed", "program": "The DFT code, with our own scripts for the modes and their slopes", "known_error": "In our tests on 14 insulators without moments, half of 62 measured slopes, all under 10 cm⁻¹ per GPa, were met within 0.4, and nine in ten within 1.1."}, "notes": ["A Grüneisen parameter is −d ln ν/d ln V, and a slope is that times the frequency over the bulk modulus, both at zero pressure and 0 K.", "In our tests, two codes' Grüneisen parameters differed by up to 0.15 for lines above 170 cm⁻¹, and mostly by up to 0.4 for those from 90 to 150, and none under 90 was compared. For a line near 90 cm⁻¹ that pressure softens fast, they were −5.9 and −4.4.", "Polar modes are taken at their transverse frequencies.", "The remaining notes are on the crystal's structure and ground state.", "The gap in r²SCAN is typically 20 to 30% too narrow, by our tests."], "values": {"highest_mode_slope_cm-1_per_GPa": 8.3, "highest_mode_gruneisen_parameter": 0.6, "least_gruneisen_parameter_of_modes_from_50_cm-1": 0.2, "modes": [{"frequency_cm-1": 55, "symmetry": "Au", "allowed_in": "neither Raman nor infrared", "gruneisen_parameter": 6.8, "slope_cm-1_per_GPa": 4.7, "kinetic_energy_and_motion": "Ba 70%, O 26%"}, {"frequency_cm-1": 62, "symmetry": "B1g", "allowed_in": "Raman", "gruneisen_parameter": 3.4, "slope_cm-1_per_GPa": 2.6, "kinetic_energy_and_motion": "Ba 84%"}, {"frequency_cm-1": 66, "symmetry": "Ag", "allowed_in": "Raman", "gruneisen_parameter": 2.1, "slope_cm-1_per_GPa": 1.8, "kinetic_energy_and_motion": "Ba 83%"}, {"frequency_cm-1": 67, "symmetry": "B1u", "allowed_in": "infrared", "gruneisen_parameter": 2.3, "slope_cm-1_per_GPa": 1.9, "kinetic_energy_and_motion": "Ba 85%"}, {"frequency_cm-1": 71, "symmetry": "B3g", "allowed_in": "Raman", "gruneisen_parameter": 3.1, "slope_cm-1_per_GPa": 2.8, "kinetic_energy_and_motion": "Ba 82%"}, {"frequency_cm-1": 74, "symmetry": "B2g", "allowed_in": "Raman", "gruneisen_parameter": 2.7, "slope_cm-1_per_GPa": 2.5, "kinetic_energy_and_motion": "Ba 100%"}, {"frequency_cm-1": 78, "symmetry": "B3u", "allowed_in": "infrared", "gruneisen_parameter": 2.4, "slope_cm-1_per_GPa": 2.3, "kinetic_energy_and_motion": "Ba 98%"}, {"frequency_cm-1": 79, "symmetry": "Ag", "allowed_in": "Raman", "gruneisen_parameter": 3.0, "slope_cm-1_per_GPa": 3.0, "kinetic_energy_and_motion": "Ba 91%"}, {"frequency_cm-1": 86, "symmetry": "B3g", "allowed_in": "Raman", "gruneisen_parameter": 2.1, "slope_cm-1_per_GPa": 2.2, "kinetic_energy_and_motion": "Ba 61%, O 30%"}, {"frequency_cm-1": 87, "symmetry": "Au", "allowed_in": "neither Raman nor infrared", "gruneisen_parameter": 1.9, "slope_cm-1_per_GPa": 2.1, "kinetic_energy_and_motion": "Ba 94%"}, {"frequency_cm-1": 88, "symmetry": "Ag", "allowed_in": "Raman", "gruneisen_parameter": 2.5, "slope_cm-1_per_GPa": 2.8, "kinetic_energy_and_motion": "Ba 96%"}, {"frequency_cm-1": 93, "symmetry": "B2u", "allowed_in": "infrared", "gruneisen_parameter": 2.7, "slope_cm-1_per_GPa": 3.2, "kinetic_energy_and_motion": "O 62%, Ba 29%"}, {"frequency_cm-1": 94, "symmetry": "B1u", "allowed_in": "infrared", "gruneisen_parameter": 1.9, "slope_cm-1_per_GPa": 2.3, "kinetic_energy_and_motion": "Ba 82%"}, {"frequency_cm-1": 97, "symmetry": "B2g", "allowed_in": "Raman", "gruneisen_parameter": 1.7, "slope_cm-1_per_GPa": 2.1, "kinetic_energy_and_motion": "Ba 99%"}, {"frequency_cm-1": 102, "symmetry": "B1g", "allowed_in": "Raman", "gruneisen_parameter": 1.7, "slope_cm-1_per_GPa": 2.2, "kinetic_energy_and_motion": "Ba 74%, O 19%"}, {"frequency_cm-1": 103, "symmetry": "B2u", "allowed_in": "infrared", "gruneisen_parameter": 3.9, "slope_cm-1_per_GPa": 5.0, "kinetic_energy_and_motion": "Ba 66%, O 32%"}, {"frequency_cm-1": 104, "symmetry": "Ag", "allowed_in": "Raman", "gruneisen_parameter": 0.9, "slope_cm-1_per_GPa": 1.2, "kinetic_energy_and_motion": "Ba 85%"}, {"frequency_cm-1": 104, "symmetry": "B3u", "allowed_in": "infrared", "gruneisen_parameter": 2.1, "slope_cm-1_per_GPa": 2.7, "kinetic_energy_and_motion": "Ba 95%"}, {"frequency_cm-1": 107, "symmetry": "B3u", "allowed_in": "infrared", "gruneisen_parameter": 2.4, "slope_cm-1_per_GPa": 3.3, "kinetic_energy_and_motion": "Ba 96%"}, {"frequency_cm-1": 111, "symmetry": "B3g", "allowed_in": "Raman", "gruneisen_parameter": 2.2, "slope_cm-1_per_GPa": 3.1, "kinetic_energy_and_motion": "O 53%, Ba 38%"}, {"frequency_cm-1": 123, "symmetry": "Au", "allowed_in": "neither Raman nor infrared", "gruneisen_parameter": 2.4, "slope_cm-1_per_GPa": 3.7, "kinetic_energy_and_motion": "O 70%, Ba 17%; shifts PNO₃ groups"}, {"frequency_cm-1": 123, "symmetry": "B1g", "allowed_in": "Raman", "gruneisen_parameter": 1.7, "slope_cm-1_per_GPa": 2.6, "kinetic_energy_and_motion": "O 64%, Ba 25%; turns PNO₃ groups"}, {"frequency_cm-1": 128, "symmetry": "B2g", "allowed_in": "Raman", "gruneisen_parameter": 1.2, "slope_cm-1_per_GPa": 1.9, "kinetic_energy_and_motion": "Ba 91%"}, {"frequency_cm-1": 136, "symmetry": "Au", "allowed_in": "neither Raman nor infrared", "gruneisen_parameter": 2.5, "slope_cm-1_per_GPa": 4.4, "kinetic_energy_and_motion": "O 79%, Ba 17%; turns PNO₃ groups"}, {"frequency_cm-1": 141, "symmetry": "B2g", "allowed_in": "Raman", "gruneisen_parameter": 1.2, "slope_cm-1_per_GPa": 2.1, "kinetic_energy_and_motion": "Ba 75%"}, {"frequency_cm-1": 143, "symmetry": "B1u", "allowed_in": "infrared", "gruneisen_parameter": 2.8, "slope_cm-1_per_GPa": 5.0, "kinetic_energy_and_motion": "O 46%, Ba 34%; shifts PNO₃ groups"}, {"frequency_cm-1": 146, "symmetry": "B2u", "allowed_in": "infrared", "gruneisen_parameter": 2.6, "slope_cm-1_per_GPa": 4.8, "kinetic_energy_and_motion": "O 59%, N 19%, Ba 15%; turns PNO₃ groups"}, {"frequency_cm-1": 155, "symmetry": "Ag", "allowed_in": "Raman", "gruneisen_parameter": 2.3, "slope_cm-1_per_GPa": 4.5, "kinetic_energy_and_motion": "O 48%, Ba 25%, P 17%; shifts PNO₃ groups"}, {"frequency_cm-1": 156, "symmetry": "B1u", "allowed_in": "infrared", "gruneisen_parameter": 2.0, "slope_cm-1_per_GPa": 3.9, "kinetic_energy_and_motion": "Ba 72%, O 20%"}, {"frequency_cm-1": 160, "symmetry": "B3g", "allowed_in": "Raman", "gruneisen_parameter": 3.0, "slope_cm-1_per_GPa": 6.1, "kinetic_energy_and_motion": "O 42%, N 28%, P 18%; shifts PNO₃ groups"}, {"frequency_cm-1": 162, "symmetry": "B1u", "allowed_in": "infrared", "gruneisen_parameter": 2.0, "slope_cm-1_per_GPa": 4.2, "kinetic_energy_and_motion": "O 52%, Ba 41%"}, {"frequency_cm-1": 168, "symmetry": "B2g", "allowed_in": "Raman", "gruneisen_parameter": 1.6, "slope_cm-1_per_GPa": 3.4, "kinetic_energy_and_motion": "O 79%; turns PNO₃ groups"}, {"frequency_cm-1": 168, "symmetry": "B3u", "allowed_in": "infrared", "gruneisen_parameter": 2.9, "slope_cm-1_per_GPa": 6.0, "kinetic_energy_and_motion": "O 53%, Ba 25%, P 18%; shifts PNO₃ groups"}, {"frequency_cm-1": 173, "symmetry": "B1g", "allowed_in": "Raman", "gruneisen_parameter": 2.9, "slope_cm-1_per_GPa": 6.3, "kinetic_energy_and_motion": "N 35%, O 34%, P 16%"}, {"frequency_cm-1": 176, "symmetry": "B2u", "allowed_in": "infrared", "gruneisen_parameter": 2.33, "slope_cm-1_per_GPa": 5.2, "kinetic_energy_and_motion": "O 54%, N 23%, Ba 15%; turns PNO₃ groups"}, {"frequency_cm-1": 178, "symmetry": "B3g", "allowed_in": "Raman", "gruneisen_parameter": 1.52, "slope_cm-1_per_GPa": 3.4, "kinetic_energy_and_motion": "O 80%; turns PNO₃ groups"}, {"frequency_cm-1": 179, "symmetry": "Ag", "allowed_in": "Raman", "gruneisen_parameter": 1.99, "slope_cm-1_per_GPa": 4.5, "kinetic_energy_and_motion": "O 66%, P 18%; shifts PNO₃ groups"}, {"frequency_cm-1": 187, "symmetry": "B2g", "allowed_in": "Raman", "gruneisen_parameter": 1.89, "slope_cm-1_per_GPa": 4.5, "kinetic_energy_and_motion": "O 40%, Ba 25%, P 22%; shifts PNO₃ groups"}, {"frequency_cm-1": 188, "symmetry": "B1g", "allowed_in": "Raman", "gruneisen_parameter": 1.38, "slope_cm-1_per_GPa": 3.3, "kinetic_energy_and_motion": "O 87%; turns PNO₃ groups"}, {"frequency_cm-1": 191, "symmetry": "Au", "allowed_in": "neither Raman nor infrared", "gruneisen_parameter": 2.27, "slope_cm-1_per_GPa": 5.5, "kinetic_energy_and_motion": "N 47%, O 39%; turns PNO₃ groups"}, {"frequency_cm-1": 194, "symmetry": "B3u", "allowed_in": "infrared", "gruneisen_parameter": 1.45, "slope_cm-1_per_GPa": 3.5, "kinetic_energy_and_motion": "O 59%, N 21%; turns PNO₃ groups"}, {"frequency_cm-1": 204, "symmetry": "Ag", "allowed_in": "Raman", "gruneisen_parameter": 1.85, "slope_cm-1_per_GPa": 4.8, "kinetic_energy_and_motion": "O 40%, N 37%, P 19%"}, {"frequency_cm-1": 208, "symmetry": "B1u", "allowed_in": "infrared", "gruneisen_parameter": 1.78, "slope_cm-1_per_GPa": 4.7, "kinetic_energy_and_motion": "N 40%, O 34%, P 15%"}, {"frequency_cm-1": 234, "symmetry": "B2g", "allowed_in": "Raman", "gruneisen_parameter": 1.58, "slope_cm-1_per_GPa": 4.7, "kinetic_energy_and_motion": "O 35%, P 33%, N 30%; shifts PNO₃ groups"}, {"frequency_cm-1": 235, "symmetry": "B3u", "allowed_in": "infrared", "gruneisen_parameter": 1.29, "slope_cm-1_per_GPa": 3.8, "kinetic_energy_and_motion": "O 46%, P 26%, N 24%; shifts PNO₃ groups"}, {"frequency_cm-1": 398, "symmetry": "Ag", "allowed_in": "Raman", "gruneisen_parameter": 0.41, "slope_cm-1_per_GPa": 2.1, "kinetic_energy_and_motion": "O 70%, N 29%; bends PNO₃ groups"}, {"frequency_cm-1": 402, "symmetry": "Au", "allowed_in": "neither Raman nor infrared", "gruneisen_parameter": 0.55, "slope_cm-1_per_GPa": 2.8, "kinetic_energy_and_motion": "O 78%, N 22%; bends PNO₃ groups"}, {"frequency_cm-1": 402, "symmetry": "B2u", "allowed_in": "infrared", "gruneisen_parameter": 0.56, "slope_cm-1_per_GPa": 2.9, "kinetic_energy_and_motion": "O 76%, N 23%; bends PNO₃ groups"}, {"frequency_cm-1": 409, "symmetry": "B3u", "allowed_in": "infrared", "gruneisen_parameter": 0.42, "slope_cm-1_per_GPa": 2.2, "kinetic_energy_and_motion": "O 65%, N 34%; bends PNO₃ groups"}, {"frequency_cm-1": 414, "symmetry": "B1g", "allowed_in": "Raman", "gruneisen_parameter": 0.54, "slope_cm-1_per_GPa": 2.8, "kinetic_energy_and_motion": "O 76%, N 24%; bends PNO₃ groups"}, {"frequency_cm-1": 415, "symmetry": "B2g", "allowed_in": "Raman", "gruneisen_parameter": 0.41, "slope_cm-1_per_GPa": 2.1, "kinetic_energy_and_motion": "O 73%, N 26%; bends PNO₃ groups"}, {"frequency_cm-1": 415, "symmetry": "B3g", "allowed_in": "Raman", "gruneisen_parameter": 0.52, "slope_cm-1_per_GPa": 2.7, "kinetic_energy_and_motion": "O 76%, N 24%; bends PNO₃ groups"}, {"frequency_cm-1": 427, "symmetry": "B1u", "allowed_in": "infrared", "gruneisen_parameter": 0.51, "slope_cm-1_per_GPa": 2.8, "kinetic_energy_and_motion": "O 70%, N 30%; bends PNO₃ groups"}, {"frequency_cm-1": 545, "symmetry": "Au", "allowed_in": "neither Raman nor infrared", "gruneisen_parameter": 0.29, "slope_cm-1_per_GPa": 2.0, "kinetic_energy_and_motion": "O 47%, P 27%, N 26%; bends PNO₃ groups"}, {"frequency_cm-1": 547, "symmetry": "B2u", "allowed_in": "infrared", "gruneisen_parameter": 0.31, "slope_cm-1_per_GPa": 2.1, "kinetic_energy_and_motion": "O 46%, P 28%, N 26%; bends PNO₃ groups"}, {"frequency_cm-1": 548, "symmetry": "B1u", "allowed_in": "infrared", "gruneisen_parameter": 0.22, "slope_cm-1_per_GPa": 1.5, "kinetic_energy_and_motion": "O 48%, P 28%, N 24%; bends PNO₃ groups"}, {"frequency_cm-1": 551, "symmetry": "Ag", "allowed_in": "Raman", "gruneisen_parameter": 0.2, "slope_cm-1_per_GPa": 1.4, "kinetic_energy_and_motion": "O 57%, P 26%, N 16%; bends PNO₃ groups"}, {"frequency_cm-1": 552, "symmetry": "B2g", "allowed_in": "Raman", "gruneisen_parameter": 0.25, "slope_cm-1_per_GPa": 1.8, "kinetic_energy_and_motion": "O 57%, P 23%, N 19%; bends PNO₃ groups"}, {"frequency_cm-1": 552, "symmetry": "B3g", "allowed_in": "Raman", "gruneisen_parameter": 0.28, "slope_cm-1_per_GPa": 2.0, "kinetic_energy_and_motion": "O 48%, N 26%, P 26%; bends PNO₃ groups"}, {"frequency_cm-1": 554, "symmetry": "B1g", "allowed_in": "Raman", "gruneisen_parameter": 0.29, "slope_cm-1_per_GPa": 2.0, "kinetic_energy_and_motion": "O 49%, N 26%, P 25%; bends PNO₃ groups"}, {"frequency_cm-1": 554, "symmetry": "B3u", "allowed_in": "infrared", "gruneisen_parameter": 0.26, "slope_cm-1_per_GPa": 1.8, "kinetic_energy_and_motion": "O 49%, P 26%, N 24%; bends PNO₃ groups"}, {"frequency_cm-1": 563, "symmetry": "B3u", "allowed_in": "infrared", "gruneisen_parameter": 0.24, "slope_cm-1_per_GPa": 1.7, "kinetic_energy_and_motion": "O 63%, P 21%, N 16%; bends PNO₃ groups"}, {"frequency_cm-1": 564, "symmetry": "B1u", "allowed_in": "infrared", "gruneisen_parameter": 0.27, "slope_cm-1_per_GPa": 1.9, "kinetic_energy_and_motion": "O 58%, P 26%, N 15%; bends PNO₃ groups"}, {"frequency_cm-1": 571, "symmetry": "Ag", "allowed_in": "Raman", "gruneisen_parameter": 0.33, "slope_cm-1_per_GPa": 2.3, "kinetic_energy_and_motion": "O 51%, N 27%, P 22%; bends PNO₃ groups"}, {"frequency_cm-1": 584, "symmetry": "B2g", "allowed_in": "Raman", "gruneisen_parameter": 0.37, "slope_cm-1_per_GPa": 2.7, "kinetic_energy_and_motion": "O 57%, N 24%, P 18%; bends PNO₃ groups"}, {"frequency_cm-1": 880, "symmetry": "Ag", "allowed_in": "Raman", "gruneisen_parameter": 0.42, "slope_cm-1_per_GPa": 4.6, "kinetic_energy_and_motion": "O 84%; stretches P–O symmetrically"}, {"frequency_cm-1": 880, "symmetry": "B2g", "allowed_in": "Raman", "gruneisen_parameter": 0.38, "slope_cm-1_per_GPa": 4.2, "kinetic_energy_and_motion": "O 83%; stretches P–O symmetrically"}, {"frequency_cm-1": 882, "symmetry": "B1u", "allowed_in": "infrared", "gruneisen_parameter": 0.46, "slope_cm-1_per_GPa": 5.1, "kinetic_energy_and_motion": "O 85%; stretches P–O symmetrically"}, {"frequency_cm-1": 887, "symmetry": "B3u", "allowed_in": "infrared", "gruneisen_parameter": 0.32, "slope_cm-1_per_GPa": 3.6, "kinetic_energy_and_motion": "O 78%; stretches P–O"}, {"frequency_cm-1": 890, "symmetry": "B1g", "allowed_in": "Raman", "gruneisen_parameter": 0.53, "slope_cm-1_per_GPa": 6.0, "kinetic_energy_and_motion": "O 57%, P 43%; stretches P–O antisymmetrically"}, {"frequency_cm-1": 891, "symmetry": "B2u", "allowed_in": "infrared", "gruneisen_parameter": 0.53, "slope_cm-1_per_GPa": 6.0, "kinetic_energy_and_motion": "O 57%, P 43%; stretches P–O antisymmetrically"}, {"frequency_cm-1": 893, "symmetry": "B3g", "allowed_in": "Raman", "gruneisen_parameter": 0.54, "slope_cm-1_per_GPa": 6.1, "kinetic_energy_and_motion": "O 57%, P 43%; stretches P–O antisymmetrically"}, {"frequency_cm-1": 893, "symmetry": "Au", "allowed_in": "neither Raman nor infrared", "gruneisen_parameter": 0.54, "slope_cm-1_per_GPa": 6.1, "kinetic_energy_and_motion": "O 57%, P 42%; stretches P–O antisymmetrically"}, {"frequency_cm-1": 905, "symmetry": "Ag", "allowed_in": "Raman", "gruneisen_parameter": 0.37, "slope_cm-1_per_GPa": 4.3, "kinetic_energy_and_motion": "O 55%, P 44%; stretches P–O antisymmetrically"}, {"frequency_cm-1": 907, "symmetry": "B3u", "allowed_in": "infrared", "gruneisen_parameter": 0.45, "slope_cm-1_per_GPa": 5.2, "kinetic_energy_and_motion": "O 61%, P 35%; stretches P–O antisymmetrically"}, {"frequency_cm-1": 915, "symmetry": "B1u", "allowed_in": "infrared", "gruneisen_parameter": 0.35, "slope_cm-1_per_GPa": 4.0, "kinetic_energy_and_motion": "O 56%, P 43%; stretches P–O antisymmetrically"}, {"frequency_cm-1": 936, "symmetry": "B2g", "allowed_in": "Raman", "gruneisen_parameter": 0.4, "slope_cm-1_per_GPa": 4.7, "kinetic_energy_and_motion": "O 56%, P 43%; stretches P–O antisymmetrically"}, {"frequency_cm-1": 1040, "symmetry": "Ag", "allowed_in": "Raman", "gruneisen_parameter": 0.59, "slope_cm-1_per_GPa": 7.8, "kinetic_energy_and_motion": "N 63%, P 36%; stretches P–N"}, {"frequency_cm-1": 1041, "symmetry": "B1u", "allowed_in": "infrared", "gruneisen_parameter": 0.62, "slope_cm-1_per_GPa": 8.1, "kinetic_energy_and_motion": "N 63%, P 36%; stretches P–N"}, {"frequency_cm-1": 1048, "symmetry": "B2g", "allowed_in": "Raman", "gruneisen_parameter": 0.6, "slope_cm-1_per_GPa": 7.9, "kinetic_energy_and_motion": "N 62%, P 36%; stretches P–N"}, {"frequency_cm-1": 1098, "symmetry": "B3u", "allowed_in": "infrared", "gruneisen_parameter": 0.6, "slope_cm-1_per_GPa": 8.3, "kinetic_energy_and_motion": "N 56%, P 39%; stretches P–N"}], "bulk_modulus_GPa": 79, "percent_change_of_axes_for_1_percent_of_volume": {"a": 0.26, "b": 0.37, "c": 0.37}}, "structure": {"cell": {"a": 7.567, "b": 5.771, "c": 10.287}, "sites": [["Ba", "4c", -0.0025, 0.25, 0.1956], ["Ba", "4c", 0.3413, 0.25, 0.9147], ["P", "4c", 0.2704, 0.25, 0.5778], ["O", "4c", 0.4785, 0.25, 0.5825], ["O", "8d", 0.2107, 0.0323, 0.6601], ["N", "4c", 0.1835, 0.25, 0.438]], "relaxed_in": "r²SCAN", "starting_structure": "a calculated one from the Open Quantum Materials Database"}, "ground_state": {"method": "r²SCAN", "program": "dft", "energy_above_hull_meV_per_atom": 0, "magnetic_order": "none"}, "notes_on_the_results": {"notes": ["A separate calculation of its harmonic spectrum, by frozen waves, found no imaginary mode at its own wavevectors."]}, "run_times": {"this_property": ["r²SCAN relaxation in a fixed cell, 8 runs (28 atoms, 90 k-points): from 12 s (1 step) to 34 s (6 steps) on 16 vCPUs (AMD EPYC), summing to 3.1 min.", "r²SCAN DFPT Γ-point phonons with their ground state, 3 runs (28 atoms, 24 k-points): 60 to 72 s each on 16 vCPUs (Intel Xeon), summing to 3.4 min.", "Together these used 1.7 vCPU-hours."]}}